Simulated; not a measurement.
{"formula": "FePd2", "space_group": "I4/mmm", "property": "plasma frequency and Fermi velocity", "method": {"name": "r²SCAN", "program": "The DFT code and BoltzTraP2 26.3.1", "known_error": "In our tests on 28 metals, its plasma frequencies missed the measured ones by 13% in the median and were mostly too high, most of all in the magnets Fe and FeSn, at 1.7 and 2.6 times the measured."}, "notes": ["BoltzTraP2 interpolated the bands from 1066 irreducible k-points. The sums over the Fermi surface are at 300 K, without spin–orbit coupling. The plasma frequency is Drude's, unscreened. All electrons are taken to have one mean free path λ, which isn't calculated. Correlations that make electrons heavier are left out.", "These are the figures of the magnetic order that is given, and can change much with that order.", "The remaining notes are on the crystal's structure and ground state.", "r²SCAN puts the magnetic metals Cr, Fe and Co too low in energy beside many of their compounds, so one that has been made can seem unstable, most of all where that element is among its competing phases.", "r²SCAN can give a metal moments that are too large, or that the real one lacks, and can choose the wrong order."], "caution": "The crystal's structure or ground state is in some doubt; see the notes after the results.", "structure": {"cell": {"a": 2.901, "c": 10.236}, "sites": [["Fe", "2a", 0, 0, 0], ["Pd", "4e", 0, 0, 0.3462]], "relaxed_in": "r²SCAN", "starting_structure": "a calculated one from the Alexandria database"}, "values": {"plasma_frequency_eV": 5.87, "rms_fermi_velocity_1e5_m_per_s": 6.21, "resistivity_times_mean_free_path_1e-16_ohm_m2": 11.5, "lowest_plasma_frequency_eV": 5.73, "highest_plasma_frequency_eV": 5.95, "resistivity_times_mean_free_path_along_best_axis_1e-16_ohm_m2": 10.9, "resistivity_times_mean_free_path_along_worst_axis_1e-16_ohm_m2": 13.0, "spin_polarisation_of_current_percent": 62}, "ground_state": {"method": "r²SCAN", "program": "dft", "energy_above_hull_meV_per_atom": 5, "magnetic_order": "ferromagnetic"}, "notes_on_the_results": {"notes": ["The plasma frequency is 5.95 eV in the ab plane and 5.73 along c, with a root mean square of 5.87.", "The resistivity times λ is 10.9 × 10⁻¹⁶ Ω m² in the ab plane and 13.0 along c, with a harmonic mean of 11.5.", "The mean plasma frequency is 5.29 eV for the majority spin and 2.56 eV for the minority spin, which add in squares. In these sums the two spins have 0.12 and 0.37 states per eV and atom, with root-mean-square velocities of 11.4 and 3.10 × 10⁵ m/s. With one relaxation time, the current's spin polarisation is 62%, in favour of the majority spin.", "The remaining notes are on the crystal's structure and ground state.", "The crystal's relaxation moved far from the starting structure.", "Started from a learned potential's guess instead, DFT relaxes the crystal into another form, with space group I4/mmm and 14.15 Å³ per atom, which is 7 meV per atom lower.", "The crystal lies 5 meV per atom above another structure of this formula, one from Alexandria in space group I4/mmm too, with much the same sites."]}, "run_times": {"this_property": ["r²SCAN single point with band energies (3 atoms, 6,400 k-points, bands at 161 k-points, spin-polarised): 30 s on 4 vCPUs (AMD EPYC).", "r²SCAN single point with band energies, 4 runs (3 atoms, 6,400 k-points, spin-polarised): from 12 s (bands at 387 k-points) to 14 s (bands at 1,066 k-points) on 16 vCPUs (AMD EPYC), summing to 51 s.", "BoltzTraP2, band interpolation and Boltzmann transport, 3 runs (3 atoms): from 14 s (6 bands, 161 irreducible k-points) to 20 s (7 bands, 1,066 irreducible k-points) on 4 vCPUs (Intel Xeon), summing to 50 s.", "Together these used 19 vCPU-minutes."]}}